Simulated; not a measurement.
{"formula": "HgCl2", "space_group": "Pnma", "property": "relaxed structure and ground state", "method": {"name": "PBE", "program": "dft", "in_general": "The crystal is relaxed with density functional theory in a plane-wave PAW code, using PBE, a GGA functional, with spin. DFT starts from a learned potential's guess (PET-MAD or PET-OMat) where that lies near the starting structure, and from the starting structure too where the guess goes far. A few collinear magnetic orders are tried wherever a moment survives, and the relaxation keeps the starting symmetry unless such an order lowers it. All this is at 0 K, for perfectly ordered crystals, without zero-point energy, spin–orbit coupling, a Hubbard U or long-range dispersion forces."}, "caution": "Some of these results are doubtful; see the notes after them.", "values": {"volume_Å3_per_atom": 34.04, "density_g_per_cm3": 4.41, "formation_energy_eV_per_atom": -0.663, "band_gap_eV": 3.01, "least_direct_gap_eV": 3.01, "magnetic_order": "none"}, "structure": {"cell": {"a": 14.221, "b": 6.783, "c": 4.234}, "sites": [["Hg", "4c", 0.1559, 0.25, 0.0615], ["Cl", "4c", 0.2859, 0.25, 0.3924], ["Cl", "4c", 0.5316, 0.25, 0.7864]], "relaxed_in": "PBE", "starting_structure": "a measured one from the Crystallography Open Database", "before_relaxation": {"space_group": "Pnma", "cell": {"a": 12.735, "b": 5.963, "c": 4.325}, "sites": [["Hg", "4c", 0.126, 0.25, 0.05], ["Cl", "4c", 0.255, 0.25, 0.406], ["Cl", "4c", 0.496, 0.25, 0.806]]}}, "measured": ["Measured at an unlisted temperature: a = 12.735 Å, b = 5.963 Å and c = 4.325 Å (Wyckoff, Crystal Structures, volume 1, 1963; COD 9009212). The relaxed volume is 24.4% larger. In the measured cell, the relaxed fractional coordinates put the farthest atom 0.46 Å from its measured place. One Hg atom's 2 nearest Cl in the measured crystal lie at a mean of 2.26 Å, and in the relaxed one the same atoms lie at a mean of 2.31 Å. Either the calculation or the measurement may be at fault, since published coordinates are often much less sure than the cell."], "notes_on_the_results": {"notes": ["Relaxed HgCl₂: space group Pnma, 12 atoms in the primitive cell, 34.04 Å³ per atom, 4.41 g/cm³", "Neighbours: Hg has 2 Cl at 2.30 and 2.32 Å (177° apart) [1 more Cl at 3.28 Å]. Cl1 has 1 Hg at 2.32 Å. Cl2 has 1 Hg at 2.30 Å.", "The strongest bonds, judged by their lengths, form separate HgCl₂ groups, and the shortest contact between those is Hg–Cl at 3.28 Å.", "DFT ends in this structure both from the starting structure and from a learned potential's guess.", "Formation energy: −0.663 eV per atom, from bcc Hg (space group Im-3m; PBE puts this form 12 meV per atom lower than α-Hg) and Cl₂ molecules.", "Magnetism: no moments survive from a start with parallel spins.", "Band gap (PBE): 3.01 eV, direct, at Γ."], "on_the_method": {"caveats": ["Its layers, chains or molecules are all but unbound in this functional, so its volume probably depends on where the relaxation stopped."]}}, "run_times": {"this_calculation": ["PBE single point, 2 runs (12 atoms, spin-polarised): 16 s (36 k-points) and 17 s (24 k-points) on 4 vCPUs (AMD EPYC).", "PBE relaxation, 5 runs (12 atoms): from 7 s (18 k-points, 2 steps) to 3.6 min (24 k-points, 21 steps) on 4 vCPUs, summing to 5.8 min.", "PBE relaxation (12 atoms, 96 k-points, 2 steps): 5 s on 16 vCPUs (AMD EPYC).", "PBE single point with band energies, 2 runs (12 atoms, 24 k-points): 8 s (bands at 4 k-points) and 20 s (bands at 48 k-points) on 4 vCPUs (Intel Xeon).", "Together these used 29 vCPU-minutes."]}}